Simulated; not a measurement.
{"formula": "Cm2Sb", "space_group": "I4/mmm", "property": "optical response and colour of a metal", "method": {"name": "r²SCAN+rVV10", "program": "dft", "known_error": "In our tests on 21 metals, its reflectance near 633 nm missed the measured one by 4 percentage points in the median, but by 19 to 28 in copper, TiN and AuAl₂, and in an earlier test by 38 in VN."}, "notes": ["The spectrum is that of independent particles, without local fields or spin–orbit coupling. The free electrons' damping isn't calculated, but taken as 0.1 eV. The transitions between bands are smeared by 0.1 eV, and their lifetimes, which would smooth peaks and dips, are left out.", "A reflectance is a flat surface's at normal incidence, and the colour is that of its mirror reflection in daylight. They and ε are means over polarisations. The film is free-standing and has that mean ε, and the sunlight is AM1.5G. The sphere is far smaller than the wavelength, and a value for a range is a mean over photon energy.", "These are the figures of the magnetic order that is given, and can change much with that order. The plasma energy and colour can be far off if the moments are false. Correlation, which makes the electrons of a narrow f band heavier, is left out, so the real plasma energies are probably lower. r²SCAN+rVV10 misplaces the f levels of Cm, so the transitions from or to them are unreliable.", "The lowest plasmon is taken as the first energy at which ε₁ rises through zero with an ε₂ under 2, or under 5 if that zero is sharp. The strongest peak of energy loss can lie far higher. Over 8 eV ε₁ often grazes zero, so the plasmon can be many eV wide, and another zero could have counted. Its energy hasn't been tested against measurement.", "The remaining notes are on the crystal's structure and ground state.", "Nearly all the compounds of Cm from which the hull is built are copies of like elements' compounds, so a missing competing phase is likelier than usual."], "caution": "The crystal's structure or ground state is in some doubt; see the notes after the results.", "values": {"unscreened_plasma_energy_of_free_electrons_eV": 3.27, "least_unscreened_plasma_energy_over_polarisations_eV": 2.36, "polarisation_of_plasmon_and_onset": "across c", "lowest_plasmon_eV": 13.54, "interband_onset_eV": null, "reflectance_percent": {"450 nm": 42, "550 nm": 40, "633 nm": 42, "650 nm": 43}, "permittivity_at_633_nm": {"ε1": 4.3, "ε2": 13}, "interband_ε2": {"0.5 eV": 26, "0.75 eV": 26, "1 eV": 20, "1.25 eV": 14, "1.5 eV": 14, "2 eV": 13, "3 eV": 12, "5 eV": 9.0}, "colour_CIELAB": {"L*": 70, "a*": 2, "b*": -2, "C*": 3}, "sunlight_absorbed_by_an_opaque_piece_percent": 54, "daylight_through_a_10_nm_film_percent": 35, "width_of_hyperbolic_range_eV": 0.0, "absorption_of_a_small_sphere_in_water_um2_per_um3": {"400 to 700 nm": 14, "700 to 1350 nm": 7.3}, "mean_interband_ε2_from_800_to_2500_nm": 19}, "structure": {"cell": {"a": 4.515, "c": 17.225}, "sites": [["Cm", "4c", 0, 0.5, 0], ["Cm", "4e", 0, 0, 0.1783], ["Sb", "4e", 0, 0, 0.3625]], "relaxed_in": "r²SCAN+rVV10", "starting_structure": "a guess, made by putting other elements into another crystal's structure, with its cell estimated from like compounds, by learned potentials and a fit to DFT's volumes"}, "ground_state": {"method": "r²SCAN+rVV10", "program": "dft", "energy_above_hull_meV_per_atom": 0, "magnetic_order": "ferromagnetic"}, "notes_on_the_results": {"notes": ["The free electrons' plasma energy is 3.27 eV (3.6 across c and 2.4 along c). The plasmon is given for light polarised across c, where the crystal conducts best. That polarisation's ε₁ first rises through zero at 1.26 eV, but with an ε₂ of 13 that is too damped to count as a plasmon. The lowest zero that is sharp, or has little loss, is the plasmon at 13.54 eV.", "For light polarised across c, the ε₂ of the transitions between bands is already over 1 at 0.3 eV, the lowest energy that is looked at, so no onset is given. A clear window, in which it stays under 1 just above the plasmon, is looked for only where the plasmon lies under 5 eV.", "The absorption of a small sphere of it in water has no strong, clear peak between 0.5 and 5 eV, but rises to 54 μm² per μm³ by 5 eV. The sphere's plasmon needs ε₁ near −3.5 and a small ε₂.", "From 0.47 eV to 1.25 eV, ε₁ is negative for one polarisation and positive for another, and that is the widest of several such stretches. But to count as hyperbolic it has to be larger in size than ε₂ in both, and no such range is 0.05 eV wide. Within that stretch it comes nearest at 0.61 eV, where ε is −15 + 30i across c and 11 + 21i along c.", "The remaining notes are on the crystal's structure and ground state.", "r²SCAN+rVV10 can choose the wrong magnetic order in a metal."]}, "run_times": {"this_property": ["r²SCAN+rVV10 single point with independent-particle optics (6 atoms, 512 k-points, 96 empty bands, k·p interpolation between the k-points, spin-polarised): 14 min on 4 vCPUs (AMD EPYC)."]}}